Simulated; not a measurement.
{"formula": "Bi2Te2O5(TeO3)2", "space_group": "P2_1/c", "property": "point defect", "of": {"defect": "N on O's site", "site": ["O", "4e", 0.3673, 0.519, 0.0373]}, "method": {"name": "r²SCAN supercell at one k-point, searched from several starting structures in PBEsol, corrected for its size, and set against HSE06's band edges", "program": "VASP 6.6.1, with our DFT code for the band edges and the permittivity, and pydefect 0.10.1 for the correction", "known_error": "Twenty-four acceptors' levels were 0.26 eV from measured ones on average, and mostly too deep; formation energies were 0.5 eV off for Schottky and Frenkel pairs, nearly all in halides, and a like calculation of neutral oxygen vacancies was 0.8 eV off."}, "notes": ["N₂ and O₂ are taken as no richer than at 1000 K and 1 bar, and all else is at 0 K.", "Its structure at a charge of +1 isn't described here, and may differ by bonds that are broken or made. Only the nearest neighbours are listed, so longer bonds may be left out. In such a compound of Bi, HSE06's gap may be too wide as well as too narrow, and the levels' depths err with it. The edges' error also passes into the formation energies of charged states, and of those with a shallow or localised carrier.", "The remaining notes are on the crystal's structure and ground state.", "Without spin–orbit coupling, the gap in r²SCAN of a compound of Pb, Bi or Po can be far wider than the real one, as it is in PbTe and Bi₂Te₃.", "With spin–orbit coupling a gap in r²SCAN is usually too narrow, so it needn't be nearer the real one than the gap without."], "caution": "Some of these results are doubtful; see the notes after them.", "values": {"host_band_gap_eV": 4.07, "stable_charges": null, "transition_levels": [{"charges": "+3/+2", "above_valence_band_eV": 0.95, "below_conduction_band_eV": 3.11}, {"charges": "+2/+1", "above_valence_band_eV": null, "below_conduction_band_eV": null}, {"charges": "+1/-1", "above_valence_band_eV": null, "below_conduction_band_eV": null}], "formation_energy_with_fermi_level_at_valence_band_top_eV": {"+3": 0.01, "+2": 0.96, "+1": null, "0": 3.84, "-1": 4.92}, "formation_energy_with_fermi_level_in_mid_gap_eV": 2.88, "growth_for_these_energies": {"favours_the_defect": "most", "chemical_potentials_from_elements_at_0_K_eV": {"N": -1.03, "O": -1.61}, "in_equilibrium_with": ["N₂ gas at 1000 K and 1 bar", "elemental Te", "solid Bi₂O(TeO₃)₂ from the Materials Project"]}, "unpaired_electrons": {"+3": 0, "+2": 1, "+1": 0, "-1": 0}, "capture_of_a_carrier": {"charge_before": 0, "captures": "electron", "zero_phonon_line_eV": 2.99, "relaxation_energy_eV": 1.16, "mean_phonon_energy_meV": 41, "huang_rhys_factor": 28.0, "classical_barrier_to_nonradiative_capture_eV": 0.72, "emission_peak_if_radiative_eV": 1.83, "emission_width_at_300_K_eV": 0.63}}, "structure": {"cell": {"a": 7.019, "b": 8.015, "c": 19.64, "beta": 105.76}, "sites": [["Bi", "4e", 0.143, 0.1183, 0.0778], ["Bi", "4e", 0.347, 0.6106, 0.915], ["Te", "4e", 0.0351, 0.1643, 0.2542], ["Te", "4e", 0.1827, 0.6431, 0.0722], ["Te", "4e", 0.3395, 0.1197, 0.926], ["Te", "4e", 0.4874, 0.0846, 0.7424], ["O", "4e", 0.0571, 0.6762, 0.9702], ["O", "4e", 0.0637, 0.6466, 0.3444], ["O", "4e", 0.0991, 0.0717, 0.958], ["O", "4e", 0.2062, 0.5226, 0.7666], ["O", "4e", 0.2077, 0.154, 0.7493], ["O", "4e", 0.2439, 0.169, 0.3925], ["O", "4e", 0.321, 0.6544, 0.5836], ["O", "4e", 0.3673, 0.519, 0.0373], ["O", "4e", 0.3856, 0.6033, 0.1885], ["O", "4e", 0.4616, 0.1724, 0.0218], ["O", "4e", 0.4765, 0.224, 0.6649]], "relaxed_in": "r²SCAN", "starting_structure": "a measured one from the Crystallography Open Database"}, "ground_state": {"method": "r²SCAN", "program": "our DFT code", "energy_above_hull_meV_per_atom": 0, "magnetic_order": "none"}, "notes_on_the_results": {"notes": ["Charges from +3 to −1 were calculated, in a supercell of 136 atoms whose images lie 10.7 Å apart. There, at one mean-value k-point, away from Γ, VASP relaxed 19 defect structures with PBEsol, and then, with r²SCAN, the best at each charge that the defect held. A relaxation stops, often at its first step in the second functional, once it is predicted to gain under 4 meV more in the first or 8 meV in the second, and that gain is counted. One that runs out of steps may have up to 50 meV left. The size correction (after Kumagai and Oba) uses a static permittivity of 25 to 30 by axis. Of three sites it is on the one that is lowest at a charge of −1, by 0.25 and 0.28 eV in PBEsol. Its other charges were started only there, and on another site its levels may differ. Of the eleven sites that O has, only three were calculated.", "Aligned by the mean electrostatic potential, HSE06's valence-band top lies 0.50 eV below r²SCAN's, and its conduction-band bottom 0.27 eV above r²SCAN's, whose gap is 3.30 eV with the supercell's settings. These values leave out spin–orbit coupling, which narrows the ground state's gap by 0.27 eV. Unless it is said below, a deep level stays put while those edges move, so its depth changes by that edge's shift.", "At a charge of −1, it has 1 Te at 1.92 Å and 2 Bi at 2.16 to 2.24 Å, where O had 1 Te at 1.90 Å and 1 Bi at 2.23 Å. At a charge of +2, with one unpaired electron and 81% of the atoms' spin on one N and one O, it has 1 O at 1.30 Å and 1 Te at 2.07 Å, where O had 1 Te at 1.90 Å and 1 Bi at 2.23 Å (of which 1 Bi is now 4.08 Å away), and lies 1.7 Å off the site, and one O atom has moved 1.5 Å towards the defect's site. At a charge of +3, it has 1 O at 1.23 Å, where O had 1 Te at 1.90 Å and 1 Bi at 2.23 Å (of which 1 Bi is now 4.08 Å away and 1 Te is now 2.14 Å away), and lies 1.7 Å off the site, and one O atom has moved 1.5 Å towards the defect's site.", "At a charge of 0 the defect can capture an electron from the conduction-band bottom, which frees 2.99 eV. The atoms then move, by 4.6 amu^½ Å in mass-weighted distance, and give 1.16 eV to phonons, so the emission peaks at 1.83 eV. Of that relaxation, 0.22 eV is the correction for the cell's size, mostly for the ions' polarisation beyond it. The motion and its forces are only those within the cell. By the forces that set off that motion, the phonons' mean energy is 41 meV, and so the Huang–Rhys factor is 28. That makes the band 0.52 eV wide at half its height in the cold, and 0.63 eV at 300 K. The two states' parabolas cross 0.72 eV up, which is the classical barrier to capture without light. Any error in HSE06's gap passes into these energies. This capture is at the level (0/−1), 1.08 eV above the valence-band top and 2.99 eV below the conduction-band bottom. That isn't among the levels above, since the state at a charge of 0 misses being stable by 0.24 eV where it comes nearest. In that state, with one unpaired electron and 72% of the atoms' spin on one N, it has 1 Te at 2.00 Å and 2 Bi at 2.28 to 2.39 Å, where O had 1 Te at 1.90 Å and 2 Bi at 2.23 to 2.48 Å. Stiff modes rule the phonons' mean energy, so the Huang–Rhys factor is a lower bound. The electron is taken from its band's edge, though by this method it first traps itself in this crystal, by 0.90 eV, which would lower the zero-phonon line by as much. In our tests in GaN, this method's emission peaks were 0.15 to 0.9 eV too low.", "The closed shell at a charge of +1 came out unstable beside a stable open one, from whose structure it wasn't started. So a lower form or spin of it may have been missed, and its energy and levels aren't settled.", "These numbers aren't settled, and are only for information. The charges that came out stable are +3, +2 and −1. With the Fermi level at the valence-band top, the formation energy came out at 2.88 eV at a charge of +1. Counted from the valence-band top, the runs put the level (+2/−1) at 1.32 eV.", "The remaining notes are on the crystal's structure and ground state.", "The ground state's band edges weren't searched for again with spin–orbit coupling, so its gap with that may be too wide."]}, "run_times": {"this_property": ["Our DFT code, r²SCAN single point (68 atoms, 12 k-points): 15 s on 16 vCPUs (AMD EPYC).", "Our DFT code, HSE06 single point with band energies (68 atoms, 4 k-points, bands at 3 k-points): 6.6 min on 32 vCPUs (AMD EPYC).", "Our DFT code, r²SCAN single point with band energies (68 atoms, 24 k-points, bands at 4 k-points): 29 s on 16 vCPUs (AMD EPYC).", "Our DFT code, r²SCAN DFPT Γ-point phonons, permittivity and Born charges with their ground state (68 atoms, 12 k-points, further k-points of its own for the field's response): 11 min on 16 vCPUs (AMD EPYC).", "Our DFT code, r²SCAN DFPT Γ-point phonons with their ground state (68 atoms, 40 k-points): 42 min on 16 vCPUs (AMD EPYC).", "pydefect, finite-size charge corrections, 22 runs: 2 to 5 s each on 4 vCPUs, summing to 68 s.", "Its runs, timed or not, include those on the perfect crystal, and any on an element, but not those behind its hull of competing phases."]}}